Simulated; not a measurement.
{"formula": "Ca3Pd3Zn", "space_group": "Cmcm", "property": "orbital make-up of the electronic states", "method": {"name": "r²SCAN, with Löwdin's projections of the states", "program": "our DFT code", "known_error": "In our tests on 61 crystals, our DFT code and VASP agreed within 0.05 eV on a centre and 1 point on a share nine times in ten, but another choice of orbitals often changes a share by 10 to 60% of itself, and typically moves a centre by 0.1 eV, or by 0.3 for an early metal's d and 0.7 for a metal's p."}, "notes": ["Our DFT code projects the states on free atoms' orbitals, made orthogonal by Löwdin's method, and our own script averages over energy, so counts and shares are approximate.", "A shell's centre is the mean energy of the middle 80% of its filled states, over all its element's atoms, and its marks are the means around their 10% and 90% points. Its count includes its share of the bonds, so a formally empty shell has one too.", "In our tests against measurement (in arXiv:1505.05245 and arXiv:2007.11150), r²SCAN put the d states of Zn and Cd 1.6 to 3.2 eV too high.", "Energies are from the Fermi level, and states are counted down to −12 eV, or −17 for Zn 3d. A shell may have gaps between its marks, so its centre is a mean and needn't be a level. Weight in a distant band can pull a mark far out, and the centre too.", "Densities of states are of both spins, and are converged to about 5%, except beside narrow peaks and in dips. Those at the Fermi level are averaged over about 0.1 eV, so beside a steep edge they take in its tail.", "The empty d shell of Ca is projected on for the shares, and not for the counts.", "The d shell of Ca is wide enough to take in part of the neighbours' states, so its weight at the Fermi level can be too high."], "caution": "Some of these results are doubtful; see the notes after them.", "structure": {"cell": {"a": 4.212, "b": 10.523, "c": 13.888}, "sites": [["Ca", "4c", 0, 0.0126, 0.25], ["Ca", "8f", 0, 0.2916, 0.1042], ["Pd", "4c", 0, 0.7202, 0.25], ["Pd", "8f", 0, 0.4218, 0.586], ["Zn", "4a", 0, 0, 0]], "relaxed_in": "r²SCAN", "starting_structure": "a calculated one from the Alexandria database"}, "values": {"filled_shells": {"Pd 4d": {"electrons_per_atom": 9.7, "centre_eV": -3.02, "lower_mark_eV": -3.9, "upper_mark_eV": -2.0}, "Zn 3d": {"electrons_per_atom": 10.0, "centre_eV": -7.33, "lower_mark_eV": -7.4, "upper_mark_eV": -7.2}}, "states_at_the_fermi_level_per_eV_per_atom": 0.35, "mean_states_per_eV_per_atom_in_ranges_from_the_fermi_level": {"−1.5 to 0 eV": 0.33, "−0.3 to 0 eV": 0.35, "0 to 0.3 eV": 0.36, "0 to 1.5 eV": 0.52}, "shares_at_the_fermi_level_percent": {"Ca 3d": 35, "Pd 4d": 14, "the rest": 51}, "states_at_the_fermi_level_per_eV_per_atom_of_its_element": {"Ca 3d": 0.29, "Pd 4d": 0.11, "Zn 3d": 0.007}}, "ground_state": {"method": "r²SCAN", "program": "our DFT code", "energy_above_hull_meV_per_atom": 2, "magnetic_order": "none"}, "notes_on_the_results": {"notes": ["Within 1.5 eV of the Fermi level the density of states, per eV and atom and averaged over about 0.1 eV, is highest (0.83) at the upper end of that range. Within 1.5 eV of the Fermi level it is lowest (0.20) at −1.25 eV.", "The rest of the states lies in shells that aren't named, such as most elements' outer s, or in no orbital, as between the atoms. At the Fermi level it is so large that the named shells are a poor description. Most metals' empty p shells aren't projected on, so their neighbours' counts and shares take in part of that weight."]}, "run_times": {"this_property": ["Our DFT code, r²SCAN single point with density of states, 2 runs (14 atoms, 243 k-points, 1,445-point k-mesh for the density of states): 45 to 56 s each on 16 vCPUs (AMD EPYC).", "Of these, the runs added for the analysis of the shells (methods run: r²SCAN) used 15 vCPU-minutes.", "Of these, the runs added for the analysis of the Fermi level (methods run: r²SCAN) used 12 vCPU-minutes.", "A calculation may also rest on runs that weren't added for it."]}}